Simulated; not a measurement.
{"formula": "Co4PdPt4", "space_group": "I4/mmm", "property": "electric field gradients and quadrupole couplings", "method": {"name": "r²SCAN", "program": "our DFT code", "known_error": "These runs use our DFT code's usual PAW data, as the ground state did."}, "notes": ["The gradients are for atoms at rest. Vzz is the tensor's principal value of largest size. A coupling is the size of eQVzz/h, for the isotope's tabulated quadrupole moment Q (Stone, IAEA, INDC(NDS)-0833, 2021).", "Spin–orbit coupling is left out, which can move the gradients at and beside Pt. In our tests it moved some heavy elements' by next to nothing, and Bi's in Bi₂Se₃ by over half.", "We haven't compared a gradient at Pt with measurement, so the known error doesn't cover it.", "The gradients are those of the magnetic state, whose order, uneven filling of the orbitals or slight distortion can give a site a gradient or an asymmetry that the structure's symmetry forbids. Where it makes a site's atoms differ, the largest is given. An NQR line leaves out the hyperfine field of that order, which would split it.", "The remaining notes are on the crystal's structure and ground state.", "r²SCAN puts the magnetic metals Cr, Fe and Co too low in energy beside many of their compounds, so one that has been made can seem unstable, most of all where that element is among its competing phases.", "r²SCAN can give a metal moments that are too large, or that the real one lacks, and can choose the wrong order."], "caution": "Some of these results are doubtful; see the notes after them.", "structure": {"cell": {"a": 7.971, "c": 3.82}, "sites": [["Co", "8i", 0.3522, 0, 0], ["Pd", "2a", 0, 0, 0], ["Pt", "8h", 0.3297, 0.3297, 0]], "relaxed_in": "r²SCAN", "starting_structure": "a calculated one from the Alexandria database"}, "values": {"sites": {"Co": {"Vzz_1e21_V_per_m2": -2.33, "asymmetry": 0.87, "isotope": "59Co", "quadrupole_coupling_size_MHz": 23.7, "highest_NQR_line_MHz": 4.66}, "Pd": {"Vzz_1e21_V_per_m2": -3.48, "asymmetry": 0.0, "isotope": "105Pd", "quadrupole_coupling_size_MHz": 55.6, "highest_NQR_line_MHz": 16.7}, "Pt": {"Vzz_1e21_V_per_m2": -6.07, "asymmetry": 0.44, "Vzz_axis": "at right angles to c"}}}, "ground_state": {"method": "r²SCAN", "program": "our DFT code", "energy_above_hull_meV_per_atom": 56, "magnetic_order": "ferromagnetic"}, "notes_on_the_results": {"notes": ["By Löwdin's projections in our DFT code, Pt's d orbitals hold 9.03 electrons, and dxy + dx²−y² − (dxz + dyz)/2 − dz² is +0.04, with z along the axis of Vzz. These counts move charge from anions to cations, so they compare only between sites with like neighbours, and to about 0.03 electron. A positive imbalance makes Vzz more positive, but uneven p orbitals, which aren't counted, often outweigh it.", "The gradient at Pd and Pt is what is left of large parts that cancel. In our repeats of gradients over 0.3 × 10²¹ V/m² that passed our other checks, our DFT code's and VASP's sizes differed by over a quarter at 3 of 36 sites of Pd.", "At Co and Pd, a coarser mesh of k-points may change the gradient by up to a quarter, or by 0.04 × 10²¹ V/m² where it is small.", "Where the asymmetry is near 1, Vzz's sign and axis say little."]}, "run_times": {"this_property": ["Our DFT code, r²SCAN single point with electric field gradients (9 atoms, 3,993 k-points, spin-polarised): 73 s on 16 vCPUs (Intel Xeon).", "Our DFT code, r²SCAN single point with electric field gradients on a coarser k-mesh as a check (9 atoms, 1,536 k-points, spin-polarised): 2.1 min on 4 vCPUs (Intel Xeon).", "Our DFT code, r²SCAN single point (9 atoms, 1,296 k-points, spin-polarised): 76 s on 16 vCPUs (Intel Xeon).", "Together these used 48 vCPU-minutes."]}}